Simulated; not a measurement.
{"formula": "LuPd", "space_group": "Pm-3m", "property": "relaxed structure and ground state", "method": {"name": "optB88-vdW", "program": "VASP 6.6.1", "in_general": "The crystal is relaxed with density functional theory in VASP, a plane-wave PAW code, using optB88-vdW, a nonlocal van der Waals functional, with spin. DFT starts from a learned potential's guess (PET-MAD or PET-OMat) where that lies near the starting structure, and from the starting structure too where the guess goes far. A few collinear magnetic orders are tried wherever a moment survives, and the relaxation keeps the starting symmetry unless such an order lowers it. All this is at 0 K, for perfectly ordered crystals, without zero-point energy, spin–orbit coupling or a Hubbard U. VASP gives the energies, forces and stresses, and our own optimiser moves the atoms and the cell, with the stress corrected for the finite cutoff."}, "structure": {"cell": {"a": 3.429}, "sites": [["Lu", "1a", 0, 0, 0], ["Pd", "1b", 0.5, 0.5, 0.5]], "relaxed_in": "optB88-vdW", "starting_structure": "a measured one from the Crystallography Open Database", "before_relaxation": {"space_group": "Pm-3m", "cell": {"a": 3.422}, "sites": [["Lu", "1a", 0, 0, 0], ["Pd", "1b", 0.5, 0.5, 0.5]]}}, "values": {"volume_Å3_per_atom": 20.15, "density_g_per_cm3": 11.59, "formation_energy_eV_per_atom": -0.961, "band_gap_eV": 0.0, "magnetic_order": "none"}, "measured": ["Measured at an unlisted temperature: a = 3.422 Å (Walter and Wohlleben, Physical Review B 35, 3576, 1987; COD 1523057). The relaxed volume is 0.6% larger."], "notes_on_the_results": {"notes": ["Relaxed LuPd: space group Pm-3m, 2 atoms in the primitive cell, 20.15 Å³ per atom, 11.59 g/cm³", "Neighbours: Lu has 8 Pd at 2.97 Å and 6 Lu at 3.43 Å. Pd has 8 Lu at 2.97 Å and 6 Pd at 3.43 Å.", "Formation energy: −0.961 eV per atom, from hcp Lu (space group P6_3/mmc) and fcc Pd (space group Fm-3m, ferromagnetic in optB88-vdW, unlike the real metal).", "Magnetism: no moments. No lower state came from starting with parallel spins.", "Band gap (optB88-vdW): none, so it is a metal. The density of states at the Fermi level, averaged over about 0.1 eV, is 0.58 per eV per atom."]}, "run_times": {"this_calculation": ["VASP, optB88-vdW single point, 3 runs (2 atoms, light settings): from 19 s (108 k-points, spin-polarised) to 25 s (11×11×11 k-mesh, spin-polarised) on 16 vCPUs, summing to 66 s.", "The learned potential PET-OMat, finite-difference Hessian to precondition DFT's relaxation, 2 runs (2 atoms): 7 to 8 s each on 4 vCPUs (AMD EPYC).", "VASP, optB88-vdW relaxation, 2 runs (2 atoms, 3 steps): 35 s (1,024 k-points) and 84 s (2,916 k-points) on 16 vCPUs.", "VASP, optB88-vdW single point with band energies (2 atoms, 1,024 k-points, bands at 118 k-points): 27 s on 16 vCPUs (AMD EPYC).", "Together these used 58 vCPU-minutes."]}}